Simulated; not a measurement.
{"step": "BHOC(CF3)(CHC(CF3)(O))* → hfac* + BH*", "abbreviations": {"hfac": "hexafluoroacetylacetonate, C5HO2F6"}, "face": "Ru(0001)", "about": "Part of a network of reactions for the thermal atomic layer deposition of Ru on itself. The slab was cut from the crystal at rev-vdW-DF2's lattice (a = 2.711, c = 4.276 Å), and is 6.4 Å thick, with its lowest 50% of atoms held. In rev-vdW-DF2's tests of this slab with Cl, CO and an adatom, a finer k-mesh than the energies' moved an energy of adsorption by up to 0.01 eV (0.5%), a wider cell (where the site was the same) by 0.01 eV (0.6%), and more held layers by 0.07 eV (3.3%), where the percentages are of those energies' mean size.", "method": "Plane-wave PAW DFT in our DFT code. rev-vdW-DF2 made the structures and vibrations, from starts that learned potentials proposed, and r²SCAN+rVV10, optB88-vdW and RPBE are single points on those structures. optB88-vdW is close kin to rev-vdW-DF2, so their agreement shows little, and RPBE has no dispersion, so it binds large fragments too weakly. A star marks what is adsorbed. Each fragment is alone in its cell on a clean face, where a film that grows is crowded and rough. Energies are electronic, with no zero-point energy unless they say so. The slab is Ru100, with its lowest 50 atoms held, in a cell of 1.59 nm² by 25 Å, with a dipole correction. Its k-mesh is 2×2 shifted for structures and 3×3 shifted for energies, which are extrapolated from a Gaussian smearing of 0.2 eV. Each energy had a search for lower electronic states. rev-vdW-DF2's also tested for a magnet, and the other methods have spin only where it found one. Wavenumbers are with the slab held still, so by the reduced mass the stretch of a bond to one of its atoms is too low, by up to about half where that atom is much the lighter. Reactants and products are each at their lowest found, and apart, from runs that aren't among those timed here. Atoms count as bonded within 1.22 times the sum of their covalent radii plus 0.1 Å, and hollows of different stacking aren't told apart.", "search": "The learned potential PET-MAD began 18 scans and 40 guesses with the bonds half made, and refined the lowest, which it also tried at 24 other places. Another learned potential climbed from 32 copies of the lowest tops. DFT tried 1 of the lowest paths, and a lower one may exist. Moves between sites and conformers are taken to be faster than the step. One calculator jumped between all these structures, which is the likely cause of any warning on its trajectory's energy.", "known_errors": ["Against 15 barriers of small molecules on Ru, Rh, Ir and NiAl, derived from measurements (three are those of functionals that match molecular beams, one of them RPBE), the mean absolute error was 0.41 eV (46% of the mean size) in rev-vdW-DF2, 0.50 (55%) in r²SCAN+rVV10, 0.35 (39%) in optB88-vdW and 0.16 (18%) in RPBE. On average rev-vdW-DF2 put the 7 from the gas 0.56 eV (77%) too low, the 5 splittings on the surface 0.29 eV (31%) too low and the 3 recombinations 0.28 eV (22%) too high. In rev-vdW-DF2, 29 differences between them of over 0.2 eV (0.87 on average) were 58% off, and 86% had the right sign. So rev-vdW-DF2 missed our pass mark (0.2 eV and 25%, with differences under 50% off and 85% right in sign). RPBE met it. Trends between faces are barely tested. No measured case had a halogen, a precursor or a large ligand, or was on Mo or a silicide.", "A random 162 steps were searched again on PET-MAD alone, about three times as hard and from another seed. In rev-vdW-DF2 its top was over 0.1 eV lower (about 14% of a typical barrier) in 24, and that much higher in 11. Only 10 of the lower ones were converged saddles that lead to the products, and those were at most 0.5 eV lower.", "As a test of the program alone, VASP made r²SCAN+rVV10 single points on the same structures for 1099 steps of smaller fragments without spin. Its barriers differed from our DFT code's by a mean 0.004 eV (0.6% of their mean size), and by at most 0.03."], "outcome": "The top is a saddle that was converged on DFT's forces, with a negative curvature along its mode. DFT relaxations from its two sides gave the structures before and after it. Those could stop at 0.05 eV/Å, so either may be a shelf and no true minimum.", "top_above_the_reactants_eV": {"rev-vdW-DF2": 1.13, "r²SCAN+rVV10": 1.13, "optB88-vdW": 1.13, "RPBE": 1.21, "range": "0.08 eV, 7% of their mean size (0.00 eV without RPBE)"}, "reaction_energy_eV": {"rev-vdW-DF2": 0.56, "r²SCAN+rVV10": 0.51, "optB88-vdW": 0.52, "RPBE": 0.54, "range": "0.05 eV, 9% of their mean size (0.05 eV without RPBE)", "signs": "agree"}, "rates": {"about": "By transition-state theory, at kT/h over the highest in free energy of the top and the two sides, with no tunnelling, diffusion or count of equivalent paths. Where two fragments meet, a constant is per site, and is to be multiplied by both coverages. The adsorbate's atoms vibrate harmonically on a rigid slab, with imaginary modes and those under 50 cm⁻¹ raised to that, which understates the entropy of what is loosely bound.", "°C": [200, 300, 400], "forward": {"rev-vdW-DF2_zero_point_change_to_the_top_eV": -0.05, "rev-vdW-DF2_prefactor_over_the_top_at_300_°C_per_s": "3.5e+12", "log10_rate_constant_per_s": {"rev-vdW-DF2": [1.0, 3.1, 4.5], "r²SCAN+rVV10": [1.1, 3.1, 4.5], "optB88-vdW": [1.1, 3.1, 4.5], "RPBE": [0.1, 2.3, 3.9], "range": [1.0, 0.8, 0.6], "range_without_RPBE": [0.1, 0.0, 0.0]}}, "backward": {"rev-vdW-DF2_zero_point_change_to_the_top_eV": -0.02, "rev-vdW-DF2_prefactor_over_the_top_at_300_°C_per_s": "1.8e+12", "log10_rate_constant_per_s": {"rev-vdW-DF2": [6.4, 7.4, 8.1], "r²SCAN+rVV10": [5.9, 7.0, 7.8], "optB88-vdW": [6.0, 7.1, 7.9], "RPBE": [5.3, 6.5, 7.3], "range": [1.1, 0.9, 0.8], "range_without_RPBE": [0.5, 0.4, 0.3]}}}, "in_rev-vdW-DF2": {"apart": {"BHOC(CF3)(CHC(CF3)(O))*": "B to 3 Ru; H to 1 Ru; C to 1 Ru (×3); O to 2 Ru", "BH*": "B to 3 Ru", "hfac*": "O to 2 Ru (×2); C to 1 Ru (×2); C to 2 Ru"}, "along_the_path": {"before": {"eV_against_the_top_on_the_structures_mesh": -0.35, "parting_B1–O3_Å": 1.48, "bonded": "B to 3 Ru; H to 1 Ru; O to 1 Ru; C to 1 Ru (×3); O to 2 Ru"}, "top": {"eV_against_the_top_on_the_structures_mesh": 0.0, "parting_B1–O3_Å": 2.05, "bonded": "B to 3 Ru; H to 1 Ru; O to 1 Ru; C to 1 Ru (×3); O to 2 Ru"}, "after": {"eV_against_the_top_on_the_structures_mesh": -0.03, "parting_B1–O3_Å": 2.37, "bonded": "B to 3 Ru; H to 1 Ru; O to 1 Ru; C to 1 Ru (×3); O to 2 Ru"}}, "at_the_top": {"bonds_to_the_slab_Å": {"B1–Ru(s)": [2.02, 2.08, 2.12], "H2–Ru(s)": [1.95], "O3–Ru(s)": [2.07], "C4–Ru(s)": [2.26], "C5–Ru(s)": [2.23], "C7–Ru(s)": [2.12], "O8–Ru(s)": [2.14, 2.21]}, "own_bonds_Å": {"B1–H2": 1.28, "O3–C4": 1.37, "C4–C5": 1.43, "C5–C7": 1.5, "C7–O8": 1.42, "C7–C9": 1.53, "C9–F10": 1.37, "C9–F11": 1.36, "C9–F12": 1.35, "C4–C13": 1.52, "C13–F14": 1.35, "C13–F15": 1.38, "C13–F16": 1.35}, "bader_charge_e": -1.3, "bader_charges_e": {"B1": 0.56, "O3": -0.99, "C4": 0.49, "C5": -0.11, "C7": 0.36, "O8": -0.94, "C9": 1.73, "F10": -0.64, "F11": -0.62, "F12": -0.64, "C13": 1.72, "F14": -0.61, "F15": -0.64, "F16": -0.64}, "work_function_eV": {"clean": 5.29, "with_it": 5.51}, "d_band_centre_of_the_bonded_atoms_when_clean_eV": -1.46, "largest_move_of_a_slab_atom_Å": 0.2, "wavenumbers_cm-1": "56i 41 57 62 69 78 99 126 172 207 228 243 280 313 343 377 388 408 422 451 472 490 504 519 537 558 570 592 642 679 687 750 763 790 864 945 975 1024 1035 1069 1104 1112 1192 1198 1216 1374 2013 3018", "structure_Å": "B1 0.00 0.00 1.28; H2 -1.01 -0.45 1.93; O3 -0.01 1.89 2.06; C4 0.81 2.98 2.18; C5 0.28 4.31 2.17; H6 0.85 5.07 2.71; C7 -1.17 4.62 1.95; O8 -1.33 6.02 1.73; C9 -2.13 4.21 3.07; F10 -3.41 4.63 2.81; F11 -1.77 4.78 4.25; F12 -2.19 2.88 3.27; C13 2.00 2.68 3.09; F14 1.59 2.33 4.32; F15 2.73 1.62 2.61; F16 2.85 3.72 3.21; Ru(s) -1.51 -0.76 0.07; Ru(s) 1.39 -0.79 0.05; Ru(s) -0.10 1.69 0.00; Ru(s) 1.27 3.96 0.19; Ru(s) -1.48 3.97 -0.04; Ru(s) -2.73 6.33 0.05; Ru(s) -0.12 6.37 0.01"}}, "notes": ["Whatever has over nine atoms other than H is in a wider cell than the rest. Each energy is taken against its own cell's clean slab."], "run_times": ["a search for a fragment's poses with the learned potential PET-MAD (116 atoms): 1,495 s on 16 vCPUs (Intel Xeon).", "a search for a step's saddles with the learned potential PET-MAD (116 atoms): 1,626 s on 16 vCPUs (Intel Xeon).", "rev-vdW-DF2 search for a saddle and its ends in our DFT code, with the learned potential PET-MAD choosing the steps (116 atoms): 871 s on 16 vCPUs (AMD EPYC).", "rev-vdW-DF2 relaxation of a slab in our DFT code (100 atoms): 82 s on 16 vCPUs (AMD EPYC).", "rev-vdW-DF2 single point on a slab in our DFT code, with a search for lower electronic states, 2 runs (100 atoms): 47 to 779 s each on 16 vCPUs (AMD EPYC).", "r²SCAN+rVV10 single point on a slab in our DFT code, with a search for lower electronic states, 2 runs (100 to 116 atoms): 266 to 686 s each on 16 vCPUs (AMD EPYC, Intel Xeon).", "optB88-vdW single point on a slab in our DFT code, with a search for lower electronic states, 2 runs (100 to 116 atoms): 78 to 131 s each on 16 vCPUs (AMD EPYC).", "RPBE single point on a slab in our DFT code, with a search for lower electronic states, 2 runs (100 to 116 atoms): 54 to 101 s each on 16 vCPUs (AMD EPYC).", "searches for saddles and their ends with a learned potential, and not DFT (116 atoms): 18 s on one shared H100.", "a run of our DFT code that needed more memory (116 atoms): 831 s on 16 vCPUs (AMD EPYC).", "rev-vdW-DF2 single point on a slab in our DFT code, with a search for lower electronic states (116 atoms): 605 s on 32 vCPUs (Intel Xeon).", "rev-vdW-DF2 force constants of an adsorbate by finite differences in our DFT code, 3 runs (116 atoms): 1,430 to 2,929 s each on 16 vCPUs (AMD EPYC, Intel Xeon)."]}